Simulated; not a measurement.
{"formula": "CoGa3", "space_group": "P4_2/mnm", "property": "relaxed structure and ground state", "method": {"name": "r²SCAN0", "program": "dft", "in_general": "The crystal is relaxed with density functional theory in a plane-wave PAW code, using r²SCAN0, a hybrid of r²SCAN with a quarter of exact exchange, with spin. DFT starts from a learned potential's guess (PET-MAD or PET-OMat) where that lies near the starting structure, and from the starting structure too where the guess goes far. A few collinear magnetic orders are tried wherever a moment survives, and the relaxation keeps the starting symmetry unless such an order lowers it. All this is at 0 K, for perfectly ordered crystals, without zero-point energy, spin–orbit coupling, a Hubbard U or long-range dispersion forces. Here r²SCAN relaxes each crystal first and searches its magnetic orders. r²SCAN0 then relaxes it again on a coarser k-mesh, and its energy is corrected to the usual mesh by the change that r²SCAN shows between the two. In HSE06, where we tested it, that leaves an error of about 2 meV per atom in an insulator, and up to 20 in a metal. Where both functionals give a crystal no moments and a gap of over 0.15 eV, and r²SCAN shows that the coarser mesh displaces its structure, that is corrected in the same way.", "caveats": ["The hcp Co that was compared keeps the crystal's symmetry. In our tests in HSE06, a state of its d orbitals with lower symmetry lay up to 0.11 eV per atom below that, though still above fcc Co."]}, "notes": ["r²SCAN0 began from r²SCAN's result, and ran on a coarser k-mesh. Its energy is corrected to the usual mesh by the change that r²SCAN shows between the two, which in a metal leaves it uncertain by 5 to 20 meV per atom.", "The hcp Co that was compared keeps the crystal's symmetry. In our tests in HSE06, a state of its d orbitals with lower symmetry lay up to 0.11 eV per atom below that, though still above fcc Co."], "caution": "Some of these results are doubtful; see the notes after them.", "structure": {"cell": {"a": 6.198, "c": 6.441}, "sites": [["Co", "4f", 0.1578, 0.1578, 0], ["Ga", "4c", 0, 0.5, 0], ["Ga", "8j", 0.3467, 0.3467, 0.2632]], "relaxed_in": "r²SCAN0", "starting_structure": "a measured one from the Crystallography Open Database", "before_relaxation": {"space_group": "P4_2/mnm", "cell": {"a": 6.23, "c": 6.431}, "sites": [["Co", "4f", 0.1538, 0.1538, 0], ["Ga", "4c", 0, 0.5, 0], ["Ga", "8j", 0.348, 0.348, 0.2546]]}}, "values": {"volume_Å3_per_atom": 15.47, "density_g_per_cm3": 7.2, "formation_energy_eV_per_atom": -0.068, "band_gap_eV": 0.0, "magnetic_order": "ferromagnetic", "net_spin_moment_μB_per_formula_unit": 1.0, "largest_atomic_spin_moment_μB": 1.27}, "measured": ["Measured at an unlisted temperature: a = 6.230 Å and c = 6.431 Å (Journal of Solid State Chemistry 164, 100, 2002; COD 1536084). The relaxed volume is 0.9% smaller. In the measured cell, the relaxed fractional coordinates put every atom within 0.06 Å of its measured place."], "notes_on_the_results": {"notes": ["Relaxed CoGa₃: space group P4_2/mnm, 16 atoms in the primitive cell, 15.47 Å³ per atom, 7.20 g/cm³", "Neighbours: Co has 8 Ga (2 at 2.34, 2 at 2.37 and 4 at 2.46 Å) and 1 Co at 2.77 Å. Ga1 has 2 Co at 2.34 Å (180° apart) and 8 Ga (4 at 2.80 and 4 at 2.90 Å). Ga2 has 3 Co (1 at 2.37 and 2 at 2.46 Å) and 5 Ga (1 at 2.69, 2 at 2.80 and 2 at 2.90 Å).", "Formation energy: −0.068 eV per atom, from hcp Co (space group P6_3/mmc, antiferromagnetic in the lowest state that our search found in r²SCAN0, unlike the real metal) and α-Ga (space group Cmce).", "Magnetism: ferromagnetic, with a net moment of 1.00 μB per formula unit (μ₀M = 0.188 T). The moments within atomic spheres, whose radii are about 0.4 of each atom's shortest bond and so grow with it, are Co 1.27, Ga2 −0.03 μB. r²SCAN gives smaller moments or none. These came from a start with parallel high spins in r²SCAN0, which ended 31 meV per atom below its run from r²SCAN's state, before any atom moved. Opposed spins of that size weren't tried, so they may lie lower.", "The d or f electrons can settle in several states. Started with a U on them, they end 31 meV per atom lower than from the usual start, before r²SCAN0 moves any atom, and that state is given. The U itself isn't in the result. In a magnetic alloy or element, r²SCAN0 has several states of the d orbitals, and one of lower symmetry may lie below this one. In our tests in HSE06 one did in four of eight such metals, by 0.04 to 0.21 eV per atom.", "r²SCAN had relaxed the crystal to 15.28 Å³ per atom.", "Band gap (r²SCAN0): none, so it is a metal."], "on_the_method": {"caveats": ["The U itself isn't in the result. In a magnetic alloy or element, r²SCAN0 has several states of the d orbitals, and one of lower symmetry may lie below this one. In our tests in HSE06 one did in four of eight such metals, by 0.04 to 0.21 eV per atom."]}}, "run_times": {"this_calculation": ["r²SCAN single point, 8 runs (16 atoms): from 14 s (36 k-points, spin-polarised) to 26 s (360 k-points) on 4 vCPUs (AMD EPYC), summing to 2.6 min.", "r²SCAN single point, 7 runs (spin-polarised): from 13 s (16 atoms, 128 k-points, light settings) to 39 s (16 atoms, 360 k-points) on 16 vCPUs, summing to 3.0 min.", "r²SCAN relaxation (16 atoms, 150 k-points, 5 steps): 11 s on 16 vCPUs (AMD EPYC).", "r²SCAN0 single point, 3 runs (16 atoms, 54 k-points): from 3.0 min to 5.1 min (spin-polarised) on 16 vCPUs, summing to 13 min.", "r²SCAN0 relaxation (16 atoms, 54 k-points, spin-polarised, 4 steps): 8.7 min on 16 vCPUs (AMD EPYC).", "Together these used 6.7 vCPU-hours."]}}